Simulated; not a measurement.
{"material": "A free film of monoclinic (P2₁/c) HfO2 with (001) faces, 6 layers of cations thick, at its crystal's own lattice, with 1 × (3 O replaced by 2 N) on each face of the cell", "series": ["A free film of monoclinic (P2₁/c) HfO2 with (001) faces, 6 layers of cations thick, at its crystal's own lattice, with both faces ended alike. What changes is the ending.", "A free film of a compound in the phase monoclinic (P2₁/c) with (001) faces, 6 layers of cations thick, at its crystal's own lattice, with 1 × (3 O replaced by 2 N) on each face of the cell. What changes is the compound.", "A free film of HfO2 with faces that come from the fluorite cube's {100}, 6 layers of cations thick, at its crystal's own lattice, with 1 × (3 O replaced by 2 N) on each face of the cell. What changes is the phase and its face."], "method": "Plane-wave PAW DFT in VASP 6.6.1, with static nuclei and a 600 eV cutoff, on a neutral periodic film of Hf12O18N4 with 14 Å of vacuum and a dipole correction. It was cut from the crystal's r²SCAN+rVV10 structure (indexed on a cell of 5.087, 5.183 and 5.249 Å at 90.0°, 99.3° and 90.0°), with a face of 5.087 × 5.183 Å at 90.0°. Energies are on a 2×2 k-mesh that is shifted off Γ. Levels are on a 2×2 one with Γ, which can miss a band's edge, and so are HSE06's energies, as differences from r²SCAN+rVV10's. One-shot HSE06 is HSE06's energy and levels on r²SCAN+rVV10's orbitals, without self-consistency. There is no vibrational energy, substrate or electrode. The learned potential PET-MAD, with an electrostatic term of ours, relaxed 727 arrangements of a face on 1 cut of the crystal, with the inside held, and then 33 whole films. It also relaxed 3 starts made from the forms that like films take at another thickness or strain, in a smaller cell or in a like compound. With steps from PET-MAD, r²SCAN+rVV10 relaxed 1 structure. No larger cell was searched, and no other phase unless this film or a like one fell into it. Every atom was free, with no symmetry. The other functionals' values are single points on that structure and on its crystal's. By our own marks, a film keeps its phase if at most a twentieth of its middle layers' bonds break, as few are new, and as vectors they lie within 0.42 Å of the crystal's on average. A bond that moves by over 1.2 Å counts as broken.", "known_errors": ["We have no measured energy for this sort of ending.", "The crystals' ionisation energies in HSE06, one-shot or self-consistent, against 9 from photoemission on oxides and GaN: 7% off on average (our mark is 10%), and 3 are too large in size; the changes between them are 71% off (mark 50%), and 24 of 27 go the right way. This missed our marks.", "A search with twice the effort, from another seed, found a lower form, by over 0.02 J/m², in 3 of 34 films with an ending or moved ions that keep their phase. The largest gain was 0.09 J/m², or 8% of their mean surface energy.", "The records give the forms so found, but a film with no such start may have missed as much.", "In PBEsol, Quantum ESPRESSO's energies for each area differ from VASP's by 1.1% on average, in 82 of our bare films.", "On average over the 348 of our bare HfO2 films that had both, one-shot HSE06 differs from self-consistent HSE06 by 0.3% in the energy for each area, +0.05 eV (+0.6%) in the ionisation energy and +0.13 eV (+2.5%) in the gap.", "Another code, our DFT code, with its own PAW files, puts the polar, antipolar and tetragonal crystals' r²SCAN+rVV10 energies over the monoclinic's within 2.1 meV per cation of VASP's, and within 3.5%."], "thickness_at_the_crystal's_density_nm": 1.55, "r²SCAN+rVV10_phase": "Of the 42 bonds that its middle has as cut, it has broken 0, and it has made 0 new. As vectors they lie 0.18 Å from the crystal's. The coordination there is 6.8. So it keeps its phase.", "energies": {"about": "The film's energy over that of its crystal and the gases, for the area of its two faces, so it's their mean. The cell takes up 4 NH3 and gives off 6 H2O, as free molecules at 0 K.", "surface_energy_J_per_m2": {"r²SCAN+rVV10": 5.41, "r²SCAN": 5.101, "PBEsol": 4.696, "LDA": 5.225, "one-shot HSE06": 4.653, "HSE06": 4.644, "spread_as_percent_of_the_main_value": 14}, "the_compound's_usual_phase": "monoclinic (P2₁/c)", "the_film's_energy_over_that_phase's_crystal_and_the_gases_meV_per_cation": {"r²SCAN+rVV10": 1483.7, "r²SCAN": 1398.8, "PBEsol": 1287.9, "LDA": 1432.9, "one-shot HSE06": 1276.0, "HSE06": 1273.8}, "coverage": "3.79 × (3 O replaced by 2 N) per nm²", "energy_of_the_change_from_the_bare_film_eV": {"for": "each (3 O replaced by 2 N)", "r²SCAN+rVV10": 5.557, "r²SCAN": 5.485, "PBEsol": 4.931, "LDA": 5.326, "one-shot HSE06": 4.996, "HSE06": 4.99, "methods_agree_on_the_sign": "yes"}}, "r²SCAN+rVV10_stress": {"about": "The film's stress beyond its crystal's, as the mean of its two faces. It's positive where a face would shrink, and x is along the cell's first axis.", "surface_stress_N_per_m": {"xx": -0.35, "yy": 5.19, "xy": -4.77}}, "levels_eV": {"the_top's_vacuum_over_the_bottom's": {"r²SCAN+rVV10": 0.0, "r²SCAN": 0.0, "PBEsol": 0.0, "LDA": 0.0, "HSE06": 0.0}, "about_the_edges": "Against the vacuum beside each face. The film's own edges are its last filled and first empty levels, wherever in the film they lie. The crystal's edges are those of the bulk, placed by the mean potential at the middle layers' cations, so they leave out surface states and confinement.", "the_film's_own_edges": {"r²SCAN+rVV10": {"top": {"ionisation_energy": 6.87, "electron_affinity": 3.22}, "bottom": {"ionisation_energy": 6.87, "electron_affinity": 3.22}, "gap": 3.65}, "one-shot HSE06": {"top": {"ionisation_energy": 7.48, "electron_affinity": 2.76}, "bottom": {"ionisation_energy": 7.48, "electron_affinity": 2.76}, "gap": 4.72}, "HSE06": {"top": {"ionisation_energy": 7.48, "electron_affinity": 2.83}, "bottom": {"ionisation_energy": 7.48, "electron_affinity": 2.83}, "gap": 4.65}}, "the_crystal's_edges": {"r²SCAN+rVV10": {"top": {"ionisation_energy": 8.09, "electron_affinity": 3.54}, "bottom": {"ionisation_energy": 8.09, "electron_affinity": 3.54}, "gap": 4.55}, "one-shot HSE06": {"top": {"ionisation_energy": 8.83, "electron_affinity": 3.08}, "bottom": {"ionisation_energy": 8.83, "electron_affinity": 3.08}, "gap": 5.76}, "HSE06": {"top": {"ionisation_energy": 8.81, "electron_affinity": 3.15}, "bottom": {"ionisation_energy": 8.81, "electron_affinity": 3.15}, "gap": 5.66}}, "change_in_the_crystal's_ionisation_energy_from_the_bare_film_as_the_faces'_mean": {"r²SCAN+rVV10": 0.31, "one-shot HSE06": 0.31, "HSE06": 0.31, "methods_agree_on_the_sign": "yes"}}, "r²SCAN+rVV10_structure": {"about": "Coordinations are Hoppe's effective ones, with their weighted bond lengths. An anion's charge is Bader's, with its hydrogens'. A face's anions are those down to 1.2 Å under its outer layer of cations.", "space_group_within_0.05_A": "P-1", "its_cut_leaves_two_like_faces": true, "the_crystal": {"coordination": 6.8, "bond_A": 2.125, "bader_charge_e": 2.65, "anions": ["4 O on 3 cations at 2.08 Å, -1.30 e", "4 O on 4 cations at 2.19 Å, -1.35 e"]}, "layers_of_cations_from_the_top": {"coordination": [4.9, 6.0, 6.8, 6.8, 6.0, 4.9], "bond_A": [2.086, 2.122, 2.132, 2.132, 2.122, 2.086], "bader_charge_e": [2.47, 2.56, 2.66, 2.66, 2.56, 2.47]}, "spacings_between_them_A": [2.406, 2.599, 2.619, 2.599, 2.406], "their_changes_from_the_crystal's_percent": [-7.1, 0.4, 1.1, 0.3, -7.1], "each_face's_anions_and_any_foreign_ones_inside": {"top": ["2 N on 4 cations at 2.19 Å, -1.73 e", "2 O on 2 cations at 2.03 Å, -1.29 e"], "bottom": ["2 N on 4 cations at 2.19 Å, -1.73 e", "2 O on 2 cations at 2.03 Å, -1.29 e"]}, "cell_A": [[5.087, 0.0, 0.0], [0.0, 5.183, 0.0], [0.0, 0.0, 28.9]], "fractional_positions": {"O": "0.4486 0.2845 0.7583; 0.9399 0.7825 0.7359; 0.4278 0.2807 0.6727; 0.9234 0.8089 0.6173; 0.5471 0.2532 0.5911; 0.4516 0.7503 0.5851; 0.0678 0.2116 0.5706; 0.0102 0.6987 0.5238; 0.6325 0.2443 0.5036; 0.5420 0.7561 0.4964; 0.1644 0.3017 0.4762; 0.1067 0.7887 0.4294; 0.7229 0.2501 0.4149; 0.6274 0.7471 0.4089; 0.2510 0.1915 0.3827; 0.7466 0.7197 0.3273; 0.2345 0.2179 0.2641; 0.7257 0.7159 0.2417", "Hf": "0.2120 0.5106 0.7191; 0.6747 0.0579 0.7179; 0.6819 0.5247 0.6403; 0.2422 0.0341 0.6302; 0.7609 0.9631 0.5529; 0.3257 0.4581 0.5377; 0.8488 0.5423 0.4623; 0.4136 0.0373 0.4471; 0.9323 0.9663 0.3698; 0.4925 0.4757 0.3597; 0.4996 0.9425 0.2821; 0.9624 0.4898 0.2809", "N": "0.4445 0.7793 0.6809; 0.9410 0.2883 0.6789; 0.2333 0.7121 0.3211; 0.7299 0.2211 0.3191"}}, "run_times": ["a crystal's r²SCAN+rVV10 relaxation in VASP, with steps from PET-MAD, 3 runs (12 to 24 atoms): 415 to 482 s each on 16 vCPUs (AMD EPYC).", "a search of the faces with the learned potential PET-MAD, 5 runs (34 to 36 atoms): 95 to 230 s each on 16 vCPUs (AMD EPYC, Intel Xeon).", "a film's r²SCAN+rVV10 relaxation in VASP, with steps from PET-MAD, 2 runs (34 to 36 atoms): 492 to 607 s each on 16 vCPUs (AMD EPYC, Intel Xeon).", "relaxations with the learned potential PET-MAD, 3 runs (34 to 36 atoms): 26 to 58 s each on 8 vCPUs (AMD EPYC, Intel Xeon).", "a film's single points in VASP, in r²SCAN+rVV10, r²SCAN, PBEsol and the LDA, with Bader's charges by critic2, 2 runs (34 to 36 atoms): 536 to 559 s each on 16 vCPUs (AMD EPYC).", "a film's one-shot HSE06 single point in VASP, after one in r²SCAN+rVV10, 2 runs (34 to 36 atoms): 265 to 392 s each on 16 vCPUs (AMD EPYC).", "a film's HSE06 single point in VASP, after one in r²SCAN+rVV10, 2 runs (34 to 36 atoms): 1,629 to 1,681 s each on 32 vCPUs (AMD EPYC, Intel Xeon).", "a crystal's single points in VASP, in r²SCAN+rVV10, r²SCAN, PBEsol and the LDA, with Bader's charges by critic2 (12 atoms): 188 s on 8 vCPUs (AMD EPYC).", "a crystal's one-shot HSE06 single point in VASP, after one in r²SCAN+rVV10, 2 runs (12 atoms): 135 to 137 s each on 8 vCPUs (AMD EPYC).", "a crystal's HSE06 single point in VASP, after one in r²SCAN+rVV10 (12 atoms): 495 s on 16 vCPUs (AMD EPYC).", "a crystal's single points in VASP, in r²SCAN+rVV10, r²SCAN, PBEsol and the LDA, with Bader's charges by critic2 (12 atoms): 176 s on 16 vCPUs (AMD EPYC).", "a crystal's HSE06 single point in VASP, after one in r²SCAN+rVV10 (12 atoms): 583 s on 32 vCPUs (AMD EPYC).", "a film's r²SCAN+rVV10 single point in VASP, as a triplet (36 atoms): 934 s on 16 vCPUs (AMD EPYC).", "a crystal's r²SCAN+rVV10 relaxation in VASP, with steps from PET-MAD, 6 runs (12 atoms): 264 to 519 s each on 8 vCPUs (AMD EPYC).", "a molecule's r²SCAN+rVV10 relaxation in VASP, and its single points in the other functionals, 2 runs (3 to 4 atoms): 344 to 457 s each on 16 vCPUs (AMD EPYC, Intel Xeon)."]}